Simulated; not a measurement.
{"formula": "LaMg2Au4Zn", "space_group": "R-3m", "property": "plasma frequency and Fermi velocity", "method": {"name": "r²SCAN", "program": "The DFT code and BoltzTraP2 26.3.1", "known_error": "In our tests on 28 metals, its plasma frequencies missed the measured ones by 13% in the median and were mostly too high, most of all in the magnets Fe and FeSn, at 1.7 and 2.6 times the measured."}, "notes": ["BoltzTraP2 interpolated the bands from 396 irreducible k-points. The sums over the Fermi surface are at 300 K, without spin–orbit coupling. The plasma frequency is Drude's, unscreened. All electrons are taken to have one mean free path λ, which isn't calculated. Correlations that make electrons heavier are left out."], "values": {"plasma_frequency_eV": 5.09, "rms_fermi_velocity_1e5_m_per_s": 6.44, "resistivity_times_mean_free_path_1e-16_ohm_m2": 13.6, "lowest_plasma_frequency_eV": 3.73, "highest_plasma_frequency_eV": 5.65, "resistivity_times_mean_free_path_along_best_axis_1e-16_ohm_m2": 11.3, "resistivity_times_mean_free_path_along_worst_axis_1e-16_ohm_m2": 22.9}, "structure": {"cell": {"a": 4.528, "c": 27.216}, "sites": [["La", "3a", 0, 0, 0], ["Mg", "6c", 0, 0, 0.2351], ["Au", "6c", 0, 0, 0.1315], ["Au", "6c", 0, 0, 0.4004], ["Zn", "3b", 0, 0, 0.5]], "relaxed_in": "r²SCAN", "starting_structure": "a calculated one from the Alexandria database"}, "ground_state": {"method": "r²SCAN", "program": "dft", "energy_above_hull_meV_per_atom": 72, "magnetic_order": "none"}, "notes_on_the_results": {"notes": ["The plasma frequency is 5.65 eV in the ab plane and 3.73 along c, with a root mean square of 5.09. On their own k-mesh, these sums have 0.48 states per eV and atom at the Fermi level.", "The resistivity times λ is 11.3 × 10⁻¹⁶ Ω m² in the ab plane and 22.9 along c, with a harmonic mean of 13.6."]}, "run_times": {"this_property": ["r²SCAN single point with band energies (8 atoms, 338 k-points, bands at 58 k-points): 20 s on 4 vCPUs (AMD EPYC).", "r²SCAN single point with band energies, 4 runs (8 atoms, 338 k-points): from 9 s (bands at 144 k-points) to 18 s (bands at 320 k-points) on 16 vCPUs (AMD EPYC), summing to 57 s.", "BoltzTraP2, band interpolation and Boltzmann transport, 3 runs (8 atoms, 6 bands): from 8 s (58 irreducible k-points) to 10 s (144 irreducible k-points) on 4 vCPUs (AMD EPYC), summing to 27 s.", "Together these used 18 vCPU-minutes."]}}